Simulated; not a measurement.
{"formula": "BaTi8O16", "space_group": "P-1", "property": "infrared spectrum", "method": {"name": "r²SCAN+U (U = 1.4 eV on Ti), from the harmonic vibrations at Γ and the Born charges, with those charges from Berry phases, and with the electronic permittivity in HSE06", "program": "dft", "known_error": "In our tests of r²SCAN on 200 measured infrared and Raman lines of 41 crystals, half of the frequencies were within 1.6% and nine in ten within 7%, soft ones worst, but no intensity was compared with a measurement; none of those tests was on a magnet."}, "notes": ["In our tests HSE06's electronic permittivity was 5% below the measured one in MnO, and 7 to 25% below PBEsol+U's in four oxides.", "By symmetry, the optical modes are 36Ag, seen in Raman spectra alone; and 36Au, seen in infrared spectra alone.", "Only a few kinds of bond are examined in naming a mode's motion, so it may also stretch others.", "The lines are at their harmonic, transverse frequencies. Stability away from Γ wasn't calculated. Intensities are areas, averaged over directions and for a mole of the formula as it's written. A relative one has the largest as 100, and is null where symmetry forbids the line. Only the main shares of the kinetic energy are given.", "The remaining notes are on the crystal's structure and ground state.", "r²SCAN+U can choose the wrong magnetic order, or give one to a crystal that really has none.", "A U can give moments to a compound with one d electron that really has none, as it does the metal SrVO₃, and VO₂, whose ions really pair."], "caution": "Some of these results are doubtful; see the notes after them.", "values": {"infrared_active_lines": 36, "strongest_line_cm-1": 244, "its_intensity_km_per_mol": 5725, "total_intensity_km_per_mol": 40614, "highest_polar_longitudinal_frequency_cm-1": 812, "lines": [{"frequency_cm-1": 51, "symmetry": "Au", "relative_intensity": 0, "raman_active": false, "kinetic_energy": "Ba 82%"}, {"frequency_cm-1": 57, "symmetry": "Au", "relative_intensity": 4, "raman_active": false, "kinetic_energy": "Ba 80%"}, {"frequency_cm-1": 68, "symmetry": "Au", "relative_intensity": 3, "raman_active": false, "kinetic_energy": "Ba 80%"}, {"frequency_cm-1": 117, "symmetry": "Au", "relative_intensity": 26, "raman_active": false, "kinetic_energy": "Ti 84%, O 16%"}, {"frequency_cm-1": 118, "symmetry": "Ag", "relative_intensity": null, "raman_active": true, "kinetic_energy": "Ti 93%"}, {"frequency_cm-1": 126, "symmetry": "Ag", "relative_intensity": null, "raman_active": true, "kinetic_energy": "Ti 93%"}, {"frequency_cm-1": 138, "symmetry": "Ag", "relative_intensity": null, "raman_active": true, "kinetic_energy": "Ti 89%"}, {"frequency_cm-1": 142, "symmetry": "Ag", "relative_intensity": null, "raman_active": true, "kinetic_energy": "O 81%, Ti 19%"}, {"frequency_cm-1": 148, "symmetry": "Au", "relative_intensity": 0, "raman_active": false, "kinetic_energy": "Ti 89%"}, {"frequency_cm-1": 163, "symmetry": "Ag", "relative_intensity": null, "raman_active": true, "kinetic_energy": "Ti 95%"}, {"frequency_cm-1": 179, "symmetry": "Ag", "relative_intensity": null, "raman_active": true, "kinetic_energy": "Ti 78%, O 22%"}, {"frequency_cm-1": 185, "symmetry": "Au", "relative_intensity": 19, "raman_active": false, "kinetic_energy": "Ti 83%, O 16%"}, {"frequency_cm-1": 192, "symmetry": "Au", "relative_intensity": 40, "raman_active": false, "kinetic_energy": "Ti 86%"}, {"frequency_cm-1": 201, "symmetry": "Ag", "relative_intensity": null, "raman_active": true, "kinetic_energy": "Ti 85%"}, {"frequency_cm-1": 210, "symmetry": "Au", "relative_intensity": 7, "raman_active": false, "kinetic_energy": "O 86%"}, {"frequency_cm-1": 232, "symmetry": "Au", "relative_intensity": 16, "raman_active": false, "kinetic_energy": "Ti 79%, O 21%"}, {"frequency_cm-1": 236, "symmetry": "Ag", "relative_intensity": null, "raman_active": true, "kinetic_energy": "O 86%"}, {"frequency_cm-1": 240, "symmetry": "Au", "relative_intensity": 9, "raman_active": false, "kinetic_energy": "O 70%, Ti 30%"}, {"frequency_cm-1": 244, "symmetry": "Au", "relative_intensity": 100, "raman_active": false, "kinetic_energy": "O 59%, Ti 41%", "motion": "stretches Ti–O"}, {"frequency_cm-1": 260, "symmetry": "Au", "relative_intensity": 45, "raman_active": false, "kinetic_energy": "O 59%, Ti 41%"}, {"frequency_cm-1": 262, "symmetry": "Ag", "relative_intensity": null, "raman_active": true, "kinetic_energy": "O 80%, Ti 20%"}, {"frequency_cm-1": 267, "symmetry": "Au", "relative_intensity": 6, "raman_active": false, "kinetic_energy": "O 84%, Ti 16%"}, {"frequency_cm-1": 277, "symmetry": "Au", "relative_intensity": 10, "raman_active": false, "kinetic_energy": "O 65%, Ti 35%"}, {"frequency_cm-1": 282, "symmetry": "Ag", "relative_intensity": null, "raman_active": true, "kinetic_energy": "Ti 71%, O 29%"}, {"frequency_cm-1": 297, "symmetry": "Au", "relative_intensity": 43, "raman_active": false, "kinetic_energy": "O 52%, Ti 48%"}, {"frequency_cm-1": 302, "symmetry": "Ag", "relative_intensity": null, "raman_active": true, "kinetic_energy": "Ti 59%, O 41%"}, {"frequency_cm-1": 321, "symmetry": "Au", "relative_intensity": 25, "raman_active": false, "kinetic_energy": "O 58%, Ti 42%"}, {"frequency_cm-1": 323, "symmetry": "Ag", "relative_intensity": null, "raman_active": true, "kinetic_energy": "O 78%, Ti 22%"}, {"frequency_cm-1": 335, "symmetry": "Ag", "relative_intensity": null, "raman_active": true, "kinetic_energy": "O 83%, Ti 17%"}, {"frequency_cm-1": 342, "symmetry": "Ag", "relative_intensity": null, "raman_active": true, "kinetic_energy": "O 61%, Ti 39%"}, {"frequency_cm-1": 349, "symmetry": "Au", "relative_intensity": 22, "raman_active": false, "kinetic_energy": "O 83%, Ti 17%", "motion": "stretches Ti–O"}, {"frequency_cm-1": 359, "symmetry": "Au", "relative_intensity": 6, "raman_active": false, "kinetic_energy": "O 81%, Ti 19%", "motion": "stretches Ti–O"}, {"frequency_cm-1": 360, "symmetry": "Ag", "relative_intensity": null, "raman_active": true, "kinetic_energy": "O 67%, Ti 33%", "motion": "stretches Ti–O"}, {"frequency_cm-1": 361, "symmetry": "Ag", "relative_intensity": null, "raman_active": true, "kinetic_energy": "O 64%, Ti 36%"}, {"frequency_cm-1": 372, "symmetry": "Au", "relative_intensity": 24, "raman_active": false, "kinetic_energy": "O 87%"}, {"frequency_cm-1": 389, "symmetry": "Ag", "relative_intensity": null, "raman_active": true, "kinetic_energy": "O 63%, Ti 37%"}, {"frequency_cm-1": 393, "symmetry": "Ag", "relative_intensity": null, "raman_active": true, "kinetic_energy": "O 81%, Ti 19%", "motion": "stretches Ti–O"}, {"frequency_cm-1": 401, "symmetry": "Au", "relative_intensity": 91, "raman_active": false, "kinetic_energy": "O 82%, Ti 18%", "motion": "stretches Ti–O"}, {"frequency_cm-1": 406, "symmetry": "Ag", "relative_intensity": null, "raman_active": true, "kinetic_energy": "O 83%, Ti 17%", "motion": "stretches Ti–O"}, {"frequency_cm-1": 413, "symmetry": "Au", "relative_intensity": 69, "raman_active": false, "kinetic_energy": "O 85%", "motion": "stretches Ti–O"}, {"frequency_cm-1": 416, "symmetry": "Ag", "relative_intensity": null, "raman_active": true, "kinetic_energy": "O 88%", "motion": "stretches Ti–O"}, {"frequency_cm-1": 422, "symmetry": "Au", "relative_intensity": 51, "raman_active": false, "kinetic_energy": "O 85%", "motion": "stretches Ti–O"}, {"frequency_cm-1": 427, "symmetry": "Au", "relative_intensity": 9, "raman_active": false, "kinetic_energy": "O 93%", "motion": "stretches Ti–O"}, {"frequency_cm-1": 429, "symmetry": "Ag", "relative_intensity": null, "raman_active": true, "kinetic_energy": "O 79%, Ti 21%"}, {"frequency_cm-1": 440, "symmetry": "Au", "relative_intensity": 8, "raman_active": false, "kinetic_energy": "O 94%", "motion": "stretches Ti–O"}, {"frequency_cm-1": 440, "symmetry": "Ag", "relative_intensity": null, "raman_active": true, "kinetic_energy": "O 80%, Ti 20%", "motion": "stretches Ti–O"}, {"frequency_cm-1": 449, "symmetry": "Au", "relative_intensity": 5, "raman_active": false, "kinetic_energy": "O 94%", "motion": "stretches Ti–O"}, {"frequency_cm-1": 451, "symmetry": "Ag", "relative_intensity": null, "raman_active": true, "kinetic_energy": "O 98%", "motion": "stretches Ti–O"}, {"frequency_cm-1": 465, "symmetry": "Ag", "relative_intensity": null, "raman_active": true, "kinetic_energy": "O 89%", "motion": "stretches Ti–O"}, {"frequency_cm-1": 468, "symmetry": "Au", "relative_intensity": 5, "raman_active": false, "kinetic_energy": "O 78%, Ti 22%", "motion": "stretches Ti–O"}, {"frequency_cm-1": 486, "symmetry": "Ag", "relative_intensity": null, "raman_active": true, "kinetic_energy": "O 87%", "motion": "stretches Ti–O"}, {"frequency_cm-1": 491, "symmetry": "Ag", "relative_intensity": null, "raman_active": true, "kinetic_energy": "O 97%", "motion": "stretches Ti–O"}, {"frequency_cm-1": 497, "symmetry": "Au", "relative_intensity": 13, "raman_active": false, "kinetic_energy": "O 97%"}, {"frequency_cm-1": 498, "symmetry": "Ag", "relative_intensity": null, "raman_active": true, "kinetic_energy": "O 72%, Ti 28%"}, {"frequency_cm-1": 500, "symmetry": "Au", "relative_intensity": 0, "raman_active": false, "kinetic_energy": "O 63%, Ti 37%"}, {"frequency_cm-1": 505, "symmetry": "Ag", "relative_intensity": null, "raman_active": true, "kinetic_energy": "O 79%, Ti 21%", "motion": "stretches Ti–O"}, {"frequency_cm-1": 531, "symmetry": "Au", "relative_intensity": 3, "raman_active": false, "kinetic_energy": "O 79%, Ti 21%", "motion": "stretches Ti–O"}, {"frequency_cm-1": 534, "symmetry": "Ag", "relative_intensity": null, "raman_active": true, "kinetic_energy": "O 84%, Ti 16%"}, {"frequency_cm-1": 537, "symmetry": "Au", "relative_intensity": 1, "raman_active": false, "kinetic_energy": "Ti 51%, O 49%"}, {"frequency_cm-1": 551, "symmetry": "Ag", "relative_intensity": null, "raman_active": true, "kinetic_energy": "O 59%, Ti 41%"}, {"frequency_cm-1": 554, "symmetry": "Au", "relative_intensity": 10, "raman_active": false, "kinetic_energy": "O 67%, Ti 32%", "motion": "stretches Ti–O"}, {"frequency_cm-1": 558, "symmetry": "Ag", "relative_intensity": null, "raman_active": true, "kinetic_energy": "O 89%", "motion": "stretches Ti–O"}, {"frequency_cm-1": 570, "symmetry": "Au", "relative_intensity": 4, "raman_active": false, "kinetic_energy": "O 79%, Ti 21%", "motion": "stretches Ti–O"}, {"frequency_cm-1": 573, "symmetry": "Ag", "relative_intensity": null, "raman_active": true, "kinetic_energy": "O 85%", "motion": "stretches Ti–O"}, {"frequency_cm-1": 598, "symmetry": "Ag", "relative_intensity": null, "raman_active": true, "kinetic_energy": "O 79%, Ti 21%", "motion": "stretches Ti–O"}, {"frequency_cm-1": 609, "symmetry": "Au", "relative_intensity": 12, "raman_active": false, "kinetic_energy": "O 92%", "motion": "stretches Ti–O"}, {"frequency_cm-1": 619, "symmetry": "Ag", "relative_intensity": null, "raman_active": true, "kinetic_energy": "O 89%", "motion": "stretches Ti–O"}, {"frequency_cm-1": 670, "symmetry": "Au", "relative_intensity": 0, "raman_active": false, "kinetic_energy": "O 95%", "motion": "stretches Ti–O"}, {"frequency_cm-1": 684, "symmetry": "Ag", "relative_intensity": null, "raman_active": true, "kinetic_energy": "O 96%", "motion": "stretches Ti–O"}, {"frequency_cm-1": 729, "symmetry": "Au", "relative_intensity": 14, "raman_active": false, "kinetic_energy": "O 90%", "motion": "stretches Ti–O"}, {"frequency_cm-1": 734, "symmetry": "Au", "relative_intensity": 9, "raman_active": false, "kinetic_energy": "O 92%", "motion": "stretches Ti–O"}, {"frequency_cm-1": 775, "symmetry": "Ag", "relative_intensity": null, "raman_active": true, "kinetic_energy": "O 89%", "motion": "stretches Ti–O"}]}, "structure": {"cell": {"a": 5.961, "b": 7.241, "c": 7.427, "alpha": 89.74, "beta": 78.45, "gamma": 78.26}, "sites": [["Ba", "1a", 0, 0, 0], ["Ti", "2i", 0.0716, 0.5082, 0.1797], ["Ti", "2i", 0.17, 0.808, 0.5109], ["Ti", "2i", 0.3415, 0.1812, 0.4618], ["Ti", "2i", 0.4178, 0.4886, 0.8203], ["O", "2i", 0.0258, 0.2996, 0.6168], ["O", "2i", 0.1482, 0.0382, 0.3587], ["O", "2i", 0.1517, 0.6478, 0.7161], ["O", "2i", 0.1612, 0.3508, 0.9505], ["O", "2i", 0.3135, 0.6408, 0.0531], ["O", "2i", 0.3288, 0.3662, 0.2882], ["O", "2i", 0.3478, 0.9585, 0.6391], ["O", "2i", 0.4812, 0.6964, 0.3904]], "relaxed_in": "r²SCAN+U (U = 1.4 eV on Ti)", "starting_structure": "a calculated one from the Alexandria database"}, "ground_state": {"method": "r²SCAN+U", "program": "dft", "energy_above_hull_meV_per_atom": 3, "magnetic_order": "antiferromagnetic"}, "notes_on_the_results": {"notes": ["The second strongest line, at 401 cm⁻¹, is 91% as strong as the strongest, so a small error could make them change places.", "The Born charges, as means over directions and each element's atoms, are 2.91 for Ba, 4.98 for Ti and −2.67 for O. A line's dipole needn't follow from the mean Born charges, since their principal values run from 1.99 to 3.53 for Ba, from 1.94 to 7.48 for Ti and from −4.71 to −0.56 for O."]}, "run_times": {"this_property": ["r²SCAN+U finite-difference Γ-point phonons with their ground state (50 atoms, 72 k-points, spin-polarised): 2.1 h on 16 vCPUs (AMD EPYC).", "r²SCAN+U single point with Berry-phase polarisation, 76 runs (50 atoms, 100 k-points, spin-polarised): 79 s to 7.9 min each on 16 vCPUs, summing to 4.6 h.", "HSE06 single point (50 atoms, 18 k-points, spin-polarised): 54 min on 16 vCPUs (AMD EPYC).", "HSE06 DFPT permittivity and Born charges with their ground state (50 atoms, 18 k-points, further k-points of its own for the field's response, spin-polarised): 39 min on 32 vCPUs (Intel Xeon).", "Together these used 142 vCPU-hours."]}}